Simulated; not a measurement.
{"formula": "BaS3", "space_group": "P2_12_12", "property": "Seebeck coefficient against doping and temperature", "of": {"carriers": "electrons"}, "method": {"name": "Boltzmann equation at a constant relaxation time, on r²SCAN's bands with spin–orbit coupling and without rVV10", "program": "The DFT code and BoltzTraP2 26.3.1", "known_error": "In our only tests with gaps over 1 eV in r²SCAN, on three oxides and TiCoSb, whose gaps reach 2.2 eV, it fell short of all 14 measured coefficients, typically by a third. Our checks add no k-points between the lines that a note describes, so a value can occasionally be off by several times what they show, above all where many bands cross near an edge, as in a supercell."}, "notes": ["Each mass is that of one parabolic band with as many electrons and the same conductivity or Seebeck coefficient.", "The values without an axis are for grains of all orientations side by side.", "While one sign of carrier conducts, the coefficient depends on how the relaxation time changes with energy, and not on its length. The second set of values has scattering in proportion to the density of states, which in doped crystals missed measurements by more, nearly always falling short, and sometimes had the wrong sign.", "Doping only moves the Fermi level in the static crystal's bands, which is crude at 10²¹ per cm³. Phonon drag and polarons are left out, and whether the crystal can be so doped or so heated isn't calculated.", "The remaining notes are on the crystal's structure and ground state.", "A real form can lie above another if it is made at high pressure or temperature. DFT can also misrank two forms, as r²SCAN puts rutile above anatase, and hcp Co above bcc.", "The gap in r²SCAN+rVV10 is typically 20 to 30% too narrow, by our tests."], "caution": "Some of these results are doubtful; see the notes after them.", "values": {"net_doping_per_cm3": [1e+18, 1e+19, 1e+20, 1e+21], "seebeck_coefficient_microvolt_per_K": {"300 K": [-438, -244, -88, -29], "600 K": [-532, -335, -156, -60], "900 K": [-591, -397, -211, -91]}, "seebeck_coefficient_with_scattering_by_density_of_states_microvolt_per_K": {"300 K": [-389, -198, -52, 11], "600 K": [-474, -279, -101, 12], "900 K": [-524, -328, -140, -2]}, "seebeck_coefficient_by_axis_microvolt_per_K": {"a": {"300 K": [-437, -244, -84, -5], "600 K": [-522, -326, -142, -28], "900 K": [-565, -376, -186, -52]}, "b": {"300 K": [-438, -246, -90, -33], "600 K": [-535, -338, -160, -69], "900 K": [-598, -403, -218, -101]}, "c": {"300 K": [-435, -242, -85, -21], "600 K": [-526, -330, -149, -34], "900 K": [-579, -384, -197, -60]}}, "conductivity_over_relaxation_time_1e18_per_ohm_m_s": {"300 K": [0.061, 0.6, 5.6, 36], "600 K": [0.056, 0.55, 5.2, 35], "900 K": [0.05, 0.5, 4.7, 32]}, "conductivity_over_relaxation_time_by_axis_1e18_per_ohm_m_s": {"a": {"300 K": [0.012, 0.12, 1.1, 4.5], "600 K": [0.011, 0.11, 0.98, 4.3], "900 K": [0.0092, 0.09, 0.82, 4.0]}, "b": {"300 K": [0.12, 1.2, 11, 81], "600 K": [0.11, 1.1, 11, 78], "900 K": [0.1, 1.0, 9.9, 74]}, "c": {"300 K": [0.048, 0.48, 4.3, 23], "600 K": [0.043, 0.43, 3.9, 21], "900 K": [0.037, 0.37, 3.4, 19]}}, "undoped_seebeck_coefficient_microvolt_per_K": {"600 K": -766, "900 K": -564}, "undoped_seebeck_coefficient_with_scattering_by_density_of_states_microvolt_per_K": {"600 K": -1063, "900 K": -712}, "undoped_seebeck_coefficient_by_axis_microvolt_per_K": {"a": {"600 K": -320, "900 K": -181}, "b": {"600 K": -852, "900 K": -620}, "c": {"600 K": -693, "900 K": -533}}, "undoped_conductivity_over_relaxation_time_1e18_per_ohm_m_s": {"600 K": 5.1e-05, "900 K": 0.0053}, "undoped_conductivity_over_relaxation_time_by_axis_1e18_per_ohm_m_s": {"a": {"600 K": 1.3e-05, "900 K": 0.0013}, "b": {"600 K": 0.0001, "900 K": 0.011}, "c": {"600 K": 4.1e-05, "900 K": 0.004}}, "undoped_carriers_of_each_sign_per_cm3": {"600 K": 780000000000000.0, "900 K": 9.2e+16}, "fermi_level_above_the_conduction_band_bottom_eV": {"300 K": [-0.07, 0.0, 0.11, 0.4], "600 K": [-0.19, -0.07, 0.08, 0.38], "900 K": [-0.34, -0.16, 0.04, 0.36]}, "conductivity_mass_in_electron_masses": {"300 K": [0.46, 0.47, 0.51, 0.77], "600 K": [0.51, 0.51, 0.54, 0.81], "900 K": [0.56, 0.57, 0.6, 0.87]}, "seebeck_mass_in_electron_masses": {"300 K": [0.65, 0.65, 0.67, 0.98], "600 K": [0.67, 0.68, 0.7, 1.0], "900 K": [0.73, 0.73, 0.76, 1.1]}, "highest_power_factor_over_relaxation_time_1e10_W_per_m_K2_s": {"300 K": 4.7, "600 K": 13, "900 K": 27}, "doping_at_that_power_factor_per_cm3": {"300 K": 4e+19, "600 K": 2e+20, "900 K": 1e+21}, "seebeck_coefficient_at_that_power_factor_microvolt_per_K": {"300 K": -134, "600 K": -130, "900 K": -91}, "with_a_coefficient_of_at_least_100_microvolt_per_K": {"highest_power_factor_over_relaxation_time_1e10_W_per_m_K2_s": {"900 K": 26}, "doping_at_that_power_factor_per_cm3": {"900 K": 7e+20}, "seebeck_coefficient_at_that_power_factor_microvolt_per_K": {"900 K": -101}}, "gap_of_these_bands_eV": 1.27}, "structure": {"cell": {"a": 8.424, "b": 9.987, "c": 5.043}, "sites": [["Ba", "2a", 0, 0, 0.0142], ["Ba", "2b", 0, 0.5, 0.9727], ["S", "4c", 0.1861, 0.2092, 0.5925], ["S", "4c", 0.2447, 0.0076, 0.5308], ["S", "4c", 0.2499, 0.2491, 0.9857]], "relaxed_in": "r²SCAN+rVV10", "starting_structure": "a calculated one from the Materials Project"}, "ground_state": {"method": "r²SCAN+rVV10", "program": "dft", "energy_above_hull_meV_per_atom": 59, "magnetic_order": "none"}, "notes_on_the_results": {"notes": ["The bands have a gap of 1.27 eV, against a gap of 1.27 eV without spin–orbit coupling.", "Within 0.3 eV of their bottom, the conduction bands have minima at the zone-boundary point k = (0, 0, 0.5) (one valley) and at the zone-boundary point k = (0.5, 0, 0.5) (one valley, in one spin–orbit branch, 0.21 eV higher). Here k is in the reciprocal axes of the conventional cell. Valleys with a barrier of under 15 meV between them count as one. Where the coupling parts the spins, a valley that is named for a point may lie beside it. Where two bands cross, the interpolation can make the crossing look like a valley.", "The sums count the calculated bands' states within 1.2 eV of the band edges, with BoltzTraP2's limit on the Fermi function's argument (fd._FD_XMAX) set to 60. For the second set, our script finds the mean squared velocity at each energy in bins of 0.005 meV, on up to eight randomly shifted k-meshes.", "BoltzTraP2 interpolated the bands from 429 k-points that symmetry leaves distinct, and misses further points near the edges by about 1 meV. The crystal's lattice planes lie up to 10.0 Å apart, so each k-point near a band edge was put on a line of 12 across the zone, at right angles to those planes. As a check, the sums were repeated with lines of half as many, and with a Fourier series that is smoother from one line to the next, each time with other random shifts. That changes the given tables of Seebeck coefficients and conductivities by 2% or less, with a coefficient's size taken as at least 86 μV/K and at most 500.", "The undoped values hang on the gap, and the coefficient above all on the assumption that electrons and holes have the same relaxation time. At 600 and 900 K they hold only for a perfect crystal, since a real one's defects can outnumber so few carriers. At 300 K so few carriers cross the gap that they aren't given.", "The highest power factor is sought among the dopings of 10¹⁷ to 10²¹ per cm³ that give the coefficient the carriers' own sign, and leave the Fermi level within 0.5 eV of the gap. At 900 K it is still rising at one of those limits. At 900 K its coefficient is under 100 μV/K in size, so the carriers' own conduction of heat would leave a poor thermoelectric.", "The remaining notes are on the crystal's structure and ground state.", "The crystal lies 59 meV per atom above another structure of this formula, one from the Materials Project in space group P-42_1m."]}, "run_times": {"this_property": ["r²SCAN single point, 2 runs (16 atoms): 26 s (24 k-points) and 27 s (96 k-points) on 4 vCPUs (Intel Xeon).", "r²SCAN single point with band energies (16 atoms, 24 k-points, bands at 54 k-points): 11 s on 16 vCPUs (AMD EPYC).", "r²SCAN single point with band energies, 2 runs (16 atoms, 24 k-points): 19 s (bands at 22 k-points) and 20 s (bands at 21 k-points) on 4 vCPUs (AMD EPYC).", "r²SCAN+SOC single point with band energies, 3 runs (16 atoms, 24 k-points): from 33 s (bands at 26 k-points) to 92 s (bands at 99 k-points) on 16 vCPUs (AMD EPYC), summing to 3.4 min.", "r²SCAN+SOC single point with band energies, 2 runs (16 atoms, 24 k-points): 5.7 min (bands at 132 k-points) and 8.8 min (bands at 131 k-points) on 16 vCPUs (Intel Xeon).", "BoltzTraP2, band interpolation and Boltzmann transport, 3 runs (16 atoms, 24 bands): from 15 s (429 irreducible k-points) to 17 s (350 irreducible k-points) on 4 vCPUs (AMD EPYC), summing to 48 s.", "BoltzTraP2, band interpolation and search for valleys (16 atoms, 24 bands, 172 irreducible k-points): 2 s on 4 vCPUs (Intel Xeon).", "Together these used 5.0 vCPU-hours."]}}